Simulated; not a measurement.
{"formula": "Sr3GeO", "space_group": "Pnma", "property": "point defect", "of": {"defect": "La on Sr's site", "site": ["Sr", "4c", 0.0073, 0.25, 0.0575]}, "method": {"name": "HSE06 supercell at one k-point, with the atoms held where r²SCAN+rVV10 left them after a search in PBEsol, and corrected for its size", "program": "VASP 6.6.1, with our DFT code for the band gap and the permittivities, and pydefect 0.10.1 for the correction", "known_error": "Twenty donors' levels were 0.13 eV from measured ones on average, but the eight deeper than 0.1 eV were 0.3 off and the worst 1.2."}, "notes": ["Only the nearest neighbours are listed, so longer bonds may be left out.", "A shallow level's depth isn't the hybrid's own, since the model takes its mass and permittivity from the study in r²SCAN."], "caution": "Some of these results are doubtful; see the notes after them.", "structure": {"cell": {"a": 7.109, "b": 10.06, "c": 7.109}, "sites": [["Sr", "4c", 0.0073, 0.25, 0.0575], ["Sr", "8d", 0.2234, 0.0298, 0.7231], ["Ge", "4c", 0.4804, 0.25, -0.0045], ["O", "4a", 0, 0, 0]], "relaxed_in": "r²SCAN+rVV10", "starting_structure": "a measured one from the Crystallography Open Database"}, "values": {"host_band_gap_eV": 0.73, "stable_charges": [1, 0], "transition_levels": [{"charges": "+1/0", "above_valence_band_eV": 0.73, "below_conduction_band_eV": 0.0, "kind": "shallow donor"}]}, "ground_state": {"method": "r²SCAN+rVV10", "program": "our DFT code", "energy_above_hull_meV_per_atom": 0, "magnetic_order": "none"}, "notes_on_the_results": {"notes": ["Charges from +1 to −1 were calculated, in a supercell of 60 atoms whose images lie 10.1 Å apart. There, at one mean-value k-point, away from Γ, VASP relaxed nine defect structures with PBEsol, and then, with r²SCAN+rVV10, the best at each charge that the defect held. A relaxation stops, often at its first step in the second functional, once it is predicted to gain under 4 meV more in the first or 8 meV in the second, and that gain is counted. One that runs out of steps may have up to 50 meV left. The size correction (after Kumagai and Oba) uses a static permittivity of 25 to 28 by axis. Of two sites it is on the one that is lowest at a charge of +1, by 0.00 eV in PBEsol. Its other charges were started only there, and on another site its levels may differ.", "VASP then ran HSE06 on three of the defect's structures and on the perfect cell, with the atoms held. Those are the states that were stable in r²SCAN or might become so, and the hybrid hasn't tested any other charge. The valence-band top is the perfect cell's highest level, moved by r²SCAN's step from its k-point to the true top, and the gap of 0.7 eV is HSE06's by our DFT code.", "As the Fermi level rises through the gap, the defect's charge goes from +1 to 0. (+1/0) is shallow: no deeper state of its electron was found, and a hydrogen-like model with a calculated band mass of 0.23 free-electron masses binds it by under 0.01 eV. No negative state was found to be stable in the gap (though the crossing (+1/−1) lies only 0.21 eV inside the conduction band).", "Counting from the valence-band top, the study from r²SCAN+rVV10's energies, in the same gap, has (+1/0) shallow, under 0.01 eV from the conduction-band bottom by a hydrogen-like model.", "At a charge of +1, it has 2 O at 2.43 Å and 2 Ge at 3.08 to 3.23 Å, where Sr had 2 O at 2.55 Å and 2 Ge at 3.18 to 3.39 Å.", "Where La has a partly filled d or f shell, its levels are less sure, since its structures and spins are r²SCAN's, and a hybrid too can misplace such a shell. At a charge of −1 the extra electrons spread widely from each of the search's usual starting structures that settled in PBEsol, whose conduction band lies too low. So four distorted starting structures were relaxed again at a k-point where that band lies 0.41 eV higher. None gave a settled structure with those electrons localised in the gap. A DX centre isn't ruled out.", "The remaining notes are on the crystal's structure and ground state.", "At its size, the gap in r²SCAN+rVV10 is typically 20 to 40% too narrow, by our tests, and can be under half the real one."]}, "run_times": {"this_property": ["Our DFT code, r²SCAN single point, 2 runs (20 atoms): 15 s (24 k-points) and 24 s (72 k-points) on 4 vCPUs (AMD EPYC).", "Our DFT code, r²SCAN single point with band energies (20 atoms, 54 k-points, bands at 74 k-points): 22 s on 16 vCPUs (AMD EPYC).", "Our DFT code, r²SCAN single point with band energies, 2 runs (20 atoms): 18 s (32 k-points, bands at 4 k-points) and 21 s (54 k-points, bands at 5 k-points) on 4 vCPUs (AMD EPYC).", "Our DFT code, HSE06 single point (20 atoms, 32 k-points): 92 s on 32 vCPUs (AMD EPYC).", "Our DFT code, r²SCAN DFPT Γ-point phonons, permittivity and Born charges with their ground state (20 atoms, 72 k-points): 42 min on 16 vCPUs (AMD EPYC).", "Our DFT code, r²SCAN DFPT permittivity and Born charges with their ground state (20 atoms, 294 k-points, further k-points of its own for the field's response): 8.3 min on 16 vCPUs (AMD EPYC).", "pydefect, finite-size charge corrections, 11 runs: 2 to 3 s each on 4 vCPUs, summing to 25 s.", "Its runs, timed or not, include those on the perfect crystal, and the semilocal search for the defect's structures."]}}